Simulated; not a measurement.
{"formula": "SrMgNiH4", "space_group": "P2_13", "property": "doping limits", "method": {"name": "r²SCAN supercells of the charged native defects, at one k-point, corrected for their size, and set against HSE06's band edges", "program": "VASP 6.6.1, with our DFT code for the band edges and the permittivity, and pydefect 0.10.1 for the correction", "known_error": "Where two crystals' limits differed by 0.75 eV or more, the one with the lower value had reached the higher measured carrier density in 26 of 26 p-type pairs, mostly against three oxides, and 36 of 47 n-type ones, and in wide gaps the limits can be too hopeful by 0.7 eV or more."}, "notes": ["A limit is the Fermi level at which the first of these native defects costs nothing, and says nothing of whether a dopant dissolves or is shallow.", "The remaining notes are on the crystal's structure and ground state.", "The gap in r²SCAN is typically 20 to 30% too narrow, by our tests."], "values": {"host_band_gap_eV": 2.8, "p_type_limit_above_valence_band_eV": 0.41, "n_type_limit_below_conduction_band_eV": 0.53, "growth_for_these_limits": "the one that needs the least gas"}, "structure": {"cell": {"a": 6.873}, "sites": [["Sr", "4a", 0.337, 0.337, 0.337], ["Mg", "4a", 0.652, 0.652, 0.652], ["Ni", "4a", 0.0612, 0.0612, 0.0612], ["H", "4a", 0.9279, 0.9279, 0.9279], ["H", "12b", 0.0398, 0.5816, 0.2337]], "relaxed_in": "r²SCAN", "starting_structure": "a measured one, of the deuterated compound, from the Crystallography Open Database"}, "ground_state": {"method": "r²SCAN", "program": "our DFT code", "energy_above_hull_meV_per_atom": 0, "magnetic_order": "none"}, "notes_on_the_results": {"notes": ["The limits are from vacancies of Sr, Mg, Ni and H; the vacancy of a whole NiH₄ group; interstitial Sr, Mg, Ni and H; the antisites Sr on Ni, Sr on H, Mg on Ni, Mg on H, Ni on Sr, Ni on Mg, Ni on H, H on Sr, H on Mg and H on Ni. Net charges are in brackets, with any spin. The elements' usual charges are no guide here, so each is taken with its electrons paired at growing charges of both signs, up to one that is too great for it, and beyond 4 only as far as its ions' full charges lead. One that involves only Sr or Mg keeps its usual charge, though. Unpaired electrons are tried where one of those states has a level for them. A listed state needn't be the defect's stable one anywhere in the gap, and at a high charge may include carriers that the host traps beside it. High spins are tried on an added Ni atom, but seldom on those around a defect. A defect that rebuilds its bonds in a way that wasn't calculated may cost less, which would make a limit too hopeful. No group was calculated as an interstitial. The supercell has 56 atoms, and its images lie 9.7 Å apart. There, at one mean-value k-point, away from Γ, VASP relaxed 244 defect structures with PBEsol, and then, with r²SCAN, each defect's best at each charge that it held. A relaxation stops, often at its first step in the second functional, once it is predicted to gain under 4 meV more in the first or 8 meV in the second, and that gain is counted. One that runs out of steps may have up to 50 meV left. The size correction (after Kumagai and Oba) uses a static permittivity of 17.4.", "Aligned by the mean electrostatic potential, HSE06's valence-band top lies 0.59 eV below r²SCAN's, and its conduction-band bottom 0.10 eV above r²SCAN's, whose gap is 2.11 eV with the supercell's settings. In compounds of Ni, HSE06's gap may err either way, and the limits with it, which we haven't checked. The chemical potentials are bounded by the crystal's competing phases, calculated in our DFT code with r²SCAN at 0 K, and by H₂ at 1000 K and 1 bar, with free energies from CODATA and the NIST-JANAF tables. Any lower form of its own formula is ignored.", "p-type limit: 0.41 eV, counted from the valence-band top into the gap. With the Fermi level there, the H vacancy (+) costs nothing. This is with chemical potentials, counted from the elements at 0 K, of −0.79 eV for Sr, −0.08 eV for Mg, −0.21 eV for Ni and −0.60 eV for H, in equilibrium with solid SrH₂ from the Materials Project, solid MgNi₂ from the Materials Project and solid Mg₂Ni from the Materials Project. By these energies the crystal can't form from H₂ at 1000 K and 1 bar (−0.71 eV for H), so the growth that needs the least of that gas is taken, whether or not it is the best. For p-type doping it is usually the worst.", "In that growth, with the Fermi level at the valence-band top, the formation energies, in the order in which the donors would pin it, are −0.41 eV for the H vacancy (+), −0.70 eV for the NiH₄ vacancy (2+), −0.92 eV for the NiH₄ vacancy (3+, spin 1/2), −0.64 eV for the NiH₄ vacancy (4+), 0.07 eV for interstitial H (+), 0.24 eV for Mg on Ni (2+), 0.65 eV for Mg on H (3+), 0.52 eV for interstitial Mg (2+), 1.00 eV for Sr on H (3+), 0.77 eV for interstitial Ni (2+), 1.26 eV for interstitial Sr (3+, spin 1/2), 0.86 eV for Mg on H (2+, spin 1/2), 1.36 eV for Ni on Mg (3+, spin 1/2), 0.46 eV for the NiH₄ vacancy (+, spin 1/2), 0.97 eV for Ni on H (2+, spin 1/2), 0.98 eV for Ni on Mg (2+), 1.63 eV for H on Mg (3+), 1.26 eV for Sr on Ni (2+), 1.45 eV for interstitial Sr (2+), 2.25 eV for Ni on H (3+), 0.80 eV for interstitial Ni (+, spin 1/2), 1.76 eV for H on Mg (2+, spin 1/2), 1.84 eV for Sr on H (2+, spin 1/2), 0.93 eV for H on Ni (+), 1.28 eV for Ni on H (+), 1.43 eV for Mg on H (+), 1.43 eV for Ni on Mg (+, spin 3/2), 4.43 eV for H on Sr (3+), 3.14 eV for H on Sr (2+, spin 1/2), 3.29 eV for Ni on Sr (2+), 1.96 eV for H on Mg (+, spin 1), 2.29 eV for interstitial Mg (+, spin 1/2), 3.08 eV for Sr on H (+), 3.15 eV for Sr on Ni (+, spin 1/2), 3.26 eV for Ni on Sr (+, spin 3/2), 3.52 eV for interstitial Sr (+, spin 1/2) and 4.59 eV for H on Sr (+). Where a defect costs more at a greater charge, by these energies it never takes that charge with the Fermi level in the gap. Around the H vacancy (+), its nearest Ni (at first 1.59 Å away) moves about 0.25 Å outwards.", "n-type limit: 0.53 eV, counted from the conduction-band bottom into the gap. With the Fermi level there, the H vacancy (−) costs nothing. This is in the same growth.", "In that growth, with the Fermi level at the conduction-band bottom, the formation energies, in the order in which the acceptors would pin it, are −0.53 eV for the H vacancy (−), −0.75 eV for the Mg vacancy (2−), −0.12 eV for the Sr vacancy (2−), 0.05 eV for Ni on Mg (2−), 0.66 eV for H on Mg (3−), 0.44 eV for H on Mg (2−, spin 1/2), 0.94 eV for H on Sr (3−), 0.83 eV for Ni on Sr (2−), 0.84 eV for the NiH₄ vacancy (2−, spin 1), 0.54 eV for H on Ni (−), 1.65 eV for Ni on Sr (3−, spin 1/2), 1.12 eV for H on Sr (2−, spin 1/2), 2.32 eV for Ni on Sr (4−), 0.67 eV for Ni on Mg (−, spin 1/2), 0.69 eV for interstitial H (−), 0.77 eV for the Mg vacancy (−, spin 1/2), 2.37 eV for Ni on H (3−), 0.92 eV for Ni on H (−), 1.87 eV for interstitial Ni (2−), 1.88 eV for Ni on H (2−, spin 1/2), 1.16 eV for H on Mg (−), 1.52 eV for the Sr vacancy (−, spin 1/2), 1.63 eV for interstitial Ni (−, spin 1/2), 1.83 eV for H on Sr (−), 2.00 eV for Ni on Sr (−, spin 1/2), 5.93 eV for Sr on H (2−, spin 1/2), 3.47 eV for Mg on H (−) and 5.96 eV for Sr on H (−, spin 1). Where a defect costs more at a greater charge, by these energies it never takes that charge with the Fermi level in the gap. For Sr on Ni (2−) there is only a rough estimate from PBEsol, by which it would pin the Fermi level later. Around the H vacancy (−), its nearest Ni (at first 1.58 Å away) moves about 0.1 Å outwards.", "The Ni vacancy (2+), the Ni vacancy (+), the H vacancy (3+), the H vacancy (2+), interstitial Ni (4+), interstitial Ni (3+), interstitial H (3+), interstitial H (2+), Sr on Ni (4+), Mg on Ni (4+), Mg on Ni (3+), Ni on Sr (4+), Ni on Sr (3+), Ni on Mg (4+), H on Ni (3+) and H on Ni (2+) are left out, since each doesn't hold that charge here, and takes electrons from the valence band or from distant atoms. The Ni vacancy (2−), the Ni vacancy (−), the H vacancy (3−), the H vacancy (2−), the NiH₄ vacancy (−), interstitial Ni (4−), interstitial Ni (3−), interstitial H (3−), interstitial H (2−), Sr on Ni (4−), Sr on H (3−), Mg on Ni (2−), Mg on Ni (−), Mg on H (3−), Mg on H (2−), Ni on Mg (4−), Ni on Mg (3−), H on Ni (3−) and H on Ni (2−) are left out, since each doesn't hold that charge here, and gives electrons to the conduction band or to distant atoms. Whether a defect holds a charge was tested only in PBEsol or r²SCAN, so a state that is left out might be held with the Fermi level between r²SCAN's band edge and HSE06's. The p-type limit lies beyond r²SCAN's own band edge, so such a state could pin the Fermi level sooner. A hole or an electron in a wide orbital that is made of a band's own states is taken to move with that band's edge from r²SCAN to HSE06. The formation energies above include that change, which is 0.59 eV for Ni on Mg (3+, spin 1/2), 1.18 eV for Ni on H (3+), 1.18 eV for H on Sr (+), 1.18 eV for H on Sr (3+), 0.21 eV for interstitial Ni (2−), 0.10 eV for interstitial Ni (−, spin 1/2), 0.10 eV for Sr on H (2−, spin 1/2), 0.21 eV for Mg on H (−), 0.21 eV for Ni on Sr (4−), 0.10 eV for Ni on Sr (3−, spin 1/2), 0.21 eV for Ni on H (3−) and 0.10 eV for Ni on H (2−, spin 1/2)."]}, "run_times": {"this_property": ["Our DFT code, r²SCAN single point (28 atoms, 32 k-points): 11 s on 4 vCPUs (Intel Xeon).", "Our DFT code, HSE06 single point with band energies (28 atoms, 32 k-points, bands at 1 k-point): 54 s on 16 vCPUs (Intel Xeon).", "Our DFT code, r²SCAN single point with band energies (28 atoms, 54 k-points, bands at 4 k-points): 11 s on 4 vCPUs (Intel Xeon).", "Our DFT code, r²SCAN DFPT Γ-point phonons, permittivity and Born charges with their ground state (28 atoms, 54 k-points, further k-points of its own for the field's response): 38 s on 16 vCPUs (AMD EPYC).", "pydefect, finite-size charge corrections, 318 runs: 1 to 3 s each on 4 vCPUs, summing to 11 min.", "Its runs, timed or not, include those on the perfect crystal, and any on an element, but not those behind its hull of competing phases."]}}